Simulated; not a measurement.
{"formula": "La2Rh2Sn", "space_group": "P4/mbm", "property": "orbital make-up of the electronic states", "method": {"name": "r²SCAN, with Löwdin's projections of the states", "program": "our DFT code", "known_error": "In our tests on 61 crystals, our DFT code and VASP agreed within 0.05 eV on a centre and 1 point on a share nine times in ten, but another choice of orbitals often changes a share by 10 to 60% of itself, and typically moves a centre by 0.1 eV, or by 0.3 for an early metal's d and 0.7 for a metal's p."}, "notes": ["Our DFT code projects the states on free atoms' orbitals, made orthogonal by Löwdin's method, and our own script averages over energy, so counts and shares are approximate.", "A shell's centre is the mean energy of the middle 80% of its filled states, over all its element's atoms, and its marks are the means around their 10% and 90% points. Its count includes its share of the bonds, so a formally empty shell has one too.", "Energies are from the Fermi level, and states are counted down to −12 eV, or −17 for La 5d, Sn 5s and Sn 5p. A shell may have gaps between its marks, so its centre is a mean and needn't be a level. Weight in a distant band can pull a mark far out, and the centre too.", "Densities of states are of both spins, and are converged to about 5%, except beside narrow peaks and in dips. Those at the Fermi level are averaged over about 0.1 eV, so beside a steep edge they take in its tail.", "The rest of the states lies in shells that aren't named, such as most elements' outer s, or in no orbital, as between the atoms. Most metals' empty p shells aren't projected on, so their neighbours' counts and shares take in part of that weight.", "The d shell of La is wide enough to take in part of the neighbours' states, so its weight in the filled states and at the Fermi level can be too high.", "The f shell of La is empty in the free atom, so its count is mixed in from other states, and its weight in the filled states and at the Fermi level depends much on the projection.", "These states are calculated without spin–orbit coupling, which would split Sn 5p."], "caution": "The crystal's structure or ground state is in some doubt; see the notes after the results.", "values": {"filled_shells": {"La 5d": {"electrons_per_atom": 2.1, "centre_eV": -2.42, "lower_mark_eV": -5.1, "upper_mark_eV": -0.5}, "La 4f": {"electrons_per_atom": 0.2, "centre_eV": -1.68, "lower_mark_eV": -3.1, "upper_mark_eV": -0.3}, "Rh 4d": {"electrons_per_atom": 8.4, "centre_eV": -2.16, "lower_mark_eV": -3.2, "upper_mark_eV": -1.0}, "Sn 5s": {"electrons_per_atom": 1.4, "centre_eV": -7.57, "lower_mark_eV": -8.0, "upper_mark_eV": -4.4}, "Sn 5p": {"electrons_per_atom": 2.7, "centre_eV": -2.52, "lower_mark_eV": -4.8, "upper_mark_eV": -0.5}}, "states_at_the_fermi_level_per_eV_per_atom": 0.56, "mean_states_per_eV_per_atom_in_ranges_from_the_fermi_level": {"−1.5 to 0 eV": 0.89, "−0.3 to 0 eV": 0.57, "0 to 0.3 eV": 0.6, "0 to 1.5 eV": 0.61}, "shares_at_the_fermi_level_percent": {"La 5d": 31, "Rh 4d": 28, "Sn 5p": 20, "La 4f": 5, "Sn 5s": 1, "the rest": 14}, "states_at_the_fermi_level_per_eV_per_atom_of_its_element": {"La 5d": 0.44, "La 4f": 0.073, "Rh 4d": 0.39, "Sn 5s": 0.032, "Sn 5p": 0.56}}, "structure": {"cell": {"a": 7.63, "c": 3.996}, "sites": [["La", "4g", 0.1731, 0.6731, 0], ["Rh", "4h", 0.3633, 0.8633, 0.5], ["Sn", "2b", 0, 0, 0.5]], "relaxed_in": "r²SCAN", "starting_structure": "a calculated one from the Alexandria database"}, "ground_state": {"method": "r²SCAN", "program": "our DFT code", "energy_above_hull_meV_per_atom": 47, "magnetic_order": "none"}, "notes_on_the_results": {"notes": ["Within 1.5 eV of the Fermi level the density of states, per eV and atom and averaged over about 0.1 eV, is highest (2.44) at the lower end of that range. Within 1.5 eV of the Fermi level it is lowest (0.34) at +1.40 eV.", "The remaining notes are on the crystal's structure and ground state.", "Another structure of this formula, one from Alexandria in space group C2/c, lies 41 meV per atom below the crystal."]}, "run_times": {"this_property": ["Our DFT code, r²SCAN single point with density of states (10 atoms, 225 k-points, 1,377-point k-mesh for the density of states): 43 s on 16 vCPUs (Intel Xeon)."]}}